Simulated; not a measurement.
{"formula": "KCdGeBr5", "space_group": "C2/c", "property": "effective masses", "method": {"name": "r²SCAN+rVV10 without spin–orbit coupling or phonons, as the bare bands' conductivity masses, averaged over each edge's carriers at 300 K", "program": "The DFT code and BoltzTraP2 26.3.1", "known_error": "In our tests against HSE06 with spin–orbit coupling, r²SCAN's mean masses were 8% off for the electrons of 12 semiconductors and 13% off for the holes of nine, which were mostly too light."}, "notes": ["A carrier's mass is the harmonic mean over directions.", "The distance to the next band is the least at one k-point, among the states within 0.1 eV of the edge.", "Coordinates of k are in the reciprocal axes of the conventional cell.", "The remaining notes are on the crystal's structure and ground state.", "The gap of a halide in r²SCAN+rVV10 is typically 25 to 35% too narrow, by our tests."], "values": {"electron_mass_mₑ": 0.64, "electron_masses_by_direction_mₑ": {"at 2° from the normal to the ab plane": 0.44, "along b": 0.77, "at 2° from a": 0.93}, "electron_density_of_states_mass_mₑ": 0.63, "effective_density_of_conduction_states_at_300_K_per_cm3": 1.3e+19, "conduction_bottom_at": "Γ", "distance_to_the_next_conduction_band_eV": 0.46, "hole_mass_mₑ": 0.94, "hole_masses_by_direction_mₑ": {"at 2° from c": 0.34, "along b": 6.0, "at 2° from the normal to the bc plane": 14}, "hole_density_of_states_mass_mₑ": 2.6, "effective_density_of_valence_states_at_300_K_per_cm3": 1.1e+20, "valence_top_at": "zone-boundary point k = (0, 1, 0)", "distance_to_the_next_valence_band_eV": 0.54}, "structure": {"cell": {"a": 9.2, "b": 12.329, "c": 10.125, "beta": 112.38}, "sites": [["K", "4e", 0, 0.3476, 0.25], ["Cd", "4e", 0, 0.6837, 0.25], ["Ge", "4a", 0, 0, 0], ["Br", "4e", 0, 0.0815, 0.25], ["Br", "8f", 0.1274, 0.2055, 0.6053], ["Br", "8f", 0.1864, 0.4387, 0.9573]], "relaxed_in": "r²SCAN+rVV10", "starting_structure": "a calculated one from the Alexandria database"}, "ground_state": {"method": "r²SCAN+rVV10", "program": "dft", "energy_above_hull_meV_per_atom": 67, "magnetic_order": "none"}, "run_times": {"this_property": ["r²SCAN+rVV10 single point with band energies, 6 runs (16 atoms, 3×3×3 k-mesh): from 15 s (bands at 32 k-points) to 51 s (bands at 320 k-points) on 16 vCPUs (Intel Xeon), summing to 3.0 min.", "BoltzTraP2, band interpolation and Boltzmann transport (16 atoms, 3 bands, 580 irreducible k-points): 11 s on 4 vCPUs (Intel Xeon).", "Together these used 49 vCPU-minutes."]}}